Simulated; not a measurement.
{"formula": "YMoN3", "space_group": "P2_1/m", "property": "orbital make-up of the electronic states", "method": {"name": "r²SCAN, with Löwdin's projections of the states", "program": "our DFT code", "known_error": "In our tests on 61 crystals, our DFT code and VASP agreed within 0.05 eV on a centre and 1 point on a share nine times in ten, but another choice of orbitals often changes a share by 10 to 60% of itself, and typically moves a centre by 0.1 eV, or by 0.3 for an early metal's d and 0.7 for a metal's p."}, "notes": ["Our DFT code projects the states on free atoms' orbitals, made orthogonal by Löwdin's method, and our own script averages over energy, so counts and shares are approximate.", "A shell's centre is the mean energy of the middle 80% of its filled states, over all its element's atoms, and its marks are the means around their 10% and 90% points. Its count includes its share of the bonds, so a formally empty shell has one too.", "What a shell has below the lowest energy that is counted, as in the 2s bands of N, O and F, is left out, so its count can be short.", "Energies are from the valence-band top, and states are counted down to −12 eV. A shell may have gaps between its marks, so its centre is a mean and needn't be a level. Weight in a distant band can pull a mark far out, and the centre too.", "The shares of the highest filled and the lowest empty state are means over any states that are degenerate with them. Those within 0.3 eV can differ, since a flatter band nearby can outweigh that state.", "The rest of the states lies in shells that aren't named, such as most elements' outer s, or in no orbital, as between the atoms. Most metals' empty p shells aren't projected on, so their neighbours' counts and shares take in part of that weight.", "The d shell of Y is wide enough to take in part of the neighbours' states, so its weight in the filled states can be too high.", "The remaining notes are on the crystal's structure and ground state.", "The gap in r²SCAN is typically 20 to 30% too narrow, by our tests."], "values": {"filled_shells": {"Y 4d": {"electrons_per_atom": 1.3, "centre_eV": -3.01, "lower_mark_eV": -4.5, "upper_mark_eV": -1.2}, "Mo 4d": {"electrons_per_atom": 3.7, "centre_eV": -4.12, "lower_mark_eV": -5.4, "upper_mark_eV": -2.3}, "N 2p": {"electrons_per_atom": 4.0, "centre_eV": -2.68, "lower_mark_eV": -4.9, "upper_mark_eV": -0.6}}, "shares_within_0.3_eV_of_the_valence_band_top_percent": {"N 2p": 88, "Mo 4d": 5, "Y 4d": 3, "the rest": 4}, "shares_within_0.3_eV_of_the_conduction_band_bottom_percent": {"Mo 4d": 72, "N 2p": 14, "Y 4d": 13, "the rest": 1}, "shares_of_the_highest_filled_state_percent": {"N 2p": 89, "Mo 4d": 5, "Y 4d": 1, "the rest": 4}, "shares_of_the_lowest_empty_state_percent": {"Mo 4d": 75, "Y 4d": 14, "N 2p": 10}}, "structure": {"cell": {"a": 5.703, "b": 3.632, "c": 7.932, "beta": 109.13}, "sites": [["Y", "2e", 0.1997, 0.25, 0.3981], ["Mo", "2e", 0.3888, 0.25, 0.8177], ["N", "2e", 0.0751, 0.25, 0.652], ["N", "2e", 0.5641, 0.25, 0.6635], ["N", "2e", 0.6295, 0.25, 0.0923]], "relaxed_in": "r²SCAN", "starting_structure": "a calculated one from the Alexandria database"}, "ground_state": {"method": "r²SCAN", "program": "our DFT code", "energy_above_hull_meV_per_atom": 51, "magnetic_order": "none"}, "notes_on_the_results": {"notes": ["The remaining notes are on the crystal's structure and ground state.", "The crystal lies 51 meV per atom above another structure of this formula, one from the Materials Project in space group C2/c."]}, "run_times": {"this_property": ["Our DFT code, r²SCAN single point with density of states (10 atoms, 140 k-points, 1,320-point k-mesh for the density of states): 17 s on 16 vCPUs (AMD EPYC)."]}}